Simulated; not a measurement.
{"formula": "BaNb2O6", "space_group": "Pbam", "property": "electric field gradients and quadrupole couplings", "method": {"name": "r²SCAN", "program": "dft", "known_error": "In our tests on 74 crystals, 83 quadrupole couplings of various elements lay typically 10% from the measured ones, and within 25% four times in five, though small ones can be far off."}, "notes": ["The gradients are for atoms at rest. Vzz is the tensor's principal value of largest size. A coupling is the size of eQVzz/h, for the isotope's tabulated quadrupole moment Q (Stone, IAEA, INDC(NDS)-0833, 2021). A site's number counts its element's sites in the structure's order.", "The remaining notes are on the crystal's structure and ground state.", "A measured crystal that otherwise matches it is reported with a distortion to a lower symmetry, which the calculated one lacks.", "In a wide-gap oxide of Ti, V, Nb, Ta, Mo or W, the gap in r²SCAN is typically 0 to 15% below the measured edge of absorption, by our tests."], "caution": "Some of these results are doubtful; see the notes after them.", "structure": {"cell": {"a": 6.13, "b": 10.47, "c": 3.897}, "sites": [["Ba", "2a", 0, 0, 0], ["Nb", "4h", 0.0447, 0.3483, 0.5], ["O", "4g", 0.0925, 0.3483, 0], ["O", "4h", 0.1136, 0.8048, 0.5], ["O", "4h", 0.1955, 0.5397, 0.5]], "relaxed_in": "r²SCAN", "starting_structure": "a measured one from the Crystallography Open Database"}, "values": {"sites": {"Ba": {"Vzz_1e21_V_per_m2": 11.9, "asymmetry": 0.04, "isotope": "137Ba", "quadrupole_coupling_size_MHz": 67.7, "highest_NQR_line_MHz": 33.9}, "Nb": {"Vzz_1e21_V_per_m2": -6.74, "asymmetry": 0.85, "Vzz_axis": "along c (towards a neighbouring O)", "isotope": "93Nb", "quadrupole_coupling_size_MHz": 52.2, "highest_NQR_line_MHz": 8.16}, "O1": {"Vzz_1e21_V_per_m2": 2.37, "asymmetry": 0.78, "isotope": "17O", "quadrupole_coupling_size_MHz": 1.47, "highest_NQR_line_MHz": 0.402}, "O2": {"Vzz_1e21_V_per_m2": -2.21, "asymmetry": 0.91, "isotope": "17O", "quadrupole_coupling_size_MHz": 1.37, "highest_NQR_line_MHz": 0.367}, "O3": {"Vzz_1e21_V_per_m2": -0.43, "asymmetry": 0.65, "isotope": "17O", "quadrupole_coupling_size_MHz": 0.268, "highest_NQR_line_MHz": 0.075}}}, "ground_state": {"method": "r²SCAN", "program": "dft", "energy_above_hull_meV_per_atom": 0, "magnetic_order": "none"}, "notes_on_the_results": {"notes": ["By Löwdin's projections, Nb's d orbitals hold 3.03 electrons, and dxy + dx²−y² − (dxz + dyz)/2 − dz² is −0.02, with z along the axis of Vzz. These counts move charge from anions to cations, so they compare only between sites with like neighbours, and to about 0.03 electron. A positive imbalance makes Vzz more positive, but uneven p orbitals, which aren't counted, often outweigh it.", "Where the asymmetry is near 1, Vzz's sign and axis say little.", "The remaining notes are on the crystal's structure and ground state.", "The crystal's relaxation began in space group P2_1/c with 18 atoms in the primitive cell, and ended within 0.03 Å of the higher symmetry of space group Pbam."]}, "run_times": {"this_property": ["r²SCAN single point with electric field gradients (18 atoms, 150 k-points): 10 s on 16 vCPUs (Intel Xeon).", "r²SCAN single point (18 atoms, 150 k-points): 21 s on 16 vCPUs (Intel Xeon).", "Together these used 8.3 vCPU-minutes."]}}